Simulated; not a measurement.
{"step": "C2H4* → CH2CH* + H*", "face": "Cu(111)", "about": "Part of a network of reactions for the thermal atomic layer deposition of Cu on itself. The slab was cut from the crystal at rev-vdW-DF2's lattice (a = 3.608 Å), and is 6.2 Å thick, with its lowest 50% of atoms held. In rev-vdW-DF2's tests of this slab with Cl, CO and an adatom, a finer k-mesh than the energies' moved an energy of adsorption by up to 0.02 eV (1.4%), a wider cell (where the site was the same) by 0.03 eV (2.2%), and more held layers by 0.04 eV (3.0%), where the percentages are of those energies' mean size.", "method": "Plane-wave PAW DFT in our DFT code. rev-vdW-DF2 made the structures and vibrations, from starts that learned potentials proposed, and r²SCAN+rVV10, optB88-vdW and RPBE are single points on those structures. optB88-vdW is close kin to rev-vdW-DF2, so their agreement shows little, and RPBE has no dispersion, so it binds large fragments too weakly. A star marks what is adsorbed. Each fragment is alone in its cell on a clean face, where a film that grows is crowded and rough. Energies are electronic, with no zero-point energy unless they say so. The slab is Cu64, with its lowest 32 atoms held, in a cell of 0.90 nm² by 22.5 Å, with a dipole correction. Its k-mesh is 2×2 shifted for structures and 4×4 shifted for energies, which are extrapolated from a Gaussian smearing of 0.2 eV. Each energy had a search for lower electronic states. rev-vdW-DF2's also tested for a magnet, and the other methods have spin only where it found one. Wavenumbers are with the slab held still, so by the reduced mass the stretch of a bond to one of its atoms is too low, by up to about half where that atom is much the lighter. Reactants and products are each at their lowest found, and apart, from runs that aren't among those timed here. Free molecules and solids were relaxed in rev-vdW-DF2 too, in cells and meshes of their own, and each method has one cutoff for them and the slab. Atoms count as bonded within 1.22 times the sum of their covalent radii plus 0.1 Å, and hollows of different stacking aren't told apart.", "search": "The learned potential PET-MAD began 18 scans and 40 guesses with the bonds half made, and refined the lowest, which it also tried at 24 other places. Another learned potential climbed from 32 copies of the lowest tops. DFT tried 4 of the lowest paths, and a lower one may exist. Moves between sites and conformers are taken to be faster than the step. One calculator jumped between all these structures, which is the likely cause of any warning on its trajectory's energy.", "known_errors": ["Against 15 barriers of small molecules on Ru, Rh, Ir and NiAl, derived from measurements (three are those of functionals that match molecular beams, one of them RPBE), the mean absolute error was 0.41 eV (46% of the mean size) in rev-vdW-DF2, 0.50 (55%) in r²SCAN+rVV10, 0.35 (39%) in optB88-vdW and 0.16 (18%) in RPBE. On average rev-vdW-DF2 put the 7 from the gas 0.56 eV (77%) too low, the 5 splittings on the surface 0.29 eV (31%) too low and the 3 recombinations 0.28 eV (22%) too high. In rev-vdW-DF2, 29 differences between them of over 0.2 eV (0.87 on average) were 58% off, and 86% had the right sign. So rev-vdW-DF2 missed our pass mark (0.2 eV and 25%, with differences under 50% off and 85% right in sign). RPBE met it. Trends between faces are barely tested. No measured case had a halogen, a precursor or a large ligand, or was on Mo or a silicide.", "A random 162 steps were searched again on PET-MAD alone, about three times as hard and from another seed. In rev-vdW-DF2 its top was over 0.1 eV lower (about 14% of a typical barrier) in 24, and that much higher in 11. Only 10 of the lower ones were converged saddles that lead to the products, and those were at most 0.5 eV lower.", "As a test of the program alone, VASP made r²SCAN+rVV10 single points on the same structures for 1099 steps of smaller fragments without spin. Its barriers differed from our DFT code's by a mean 0.004 eV (0.6% of their mean size), and by at most 0.03."], "outcome": "The top is a saddle that was converged on DFT's forces, with a negative curvature along its mode. DFT relaxations from its two sides gave the structures before and after it. Those could stop at 0.05 eV/Å, so either may be a shelf and no true minimum.", "top_above_the_reactants_eV": {"rev-vdW-DF2": 1.4, "r²SCAN+rVV10": 1.32, "optB88-vdW": 1.51, "RPBE": 1.57, "range": "0.25 eV, 17% of their mean size (0.19 eV without RPBE)"}, "top_above_the_free_molecule_eV": {"rev-vdW-DF2": 0.98, "r²SCAN+rVV10": 0.66, "optB88-vdW": 1.08, "RPBE": 1.8, "range": "1.14 eV, 101% of their mean size (0.42 eV without RPBE)", "signs": "agree"}, "reaction_energy_eV": {"rev-vdW-DF2": 0.67, "r²SCAN+rVV10": 0.49, "optB88-vdW": 0.75, "RPBE": 0.81, "range": "0.32 eV, 47% of their mean size (0.26 eV without RPBE)", "signs": "agree"}, "rates": {"about": "By transition-state theory, at kT/h over the highest in free energy of the top and the two sides, with no tunnelling, diffusion or count of equivalent paths. Where two fragments meet, a constant is per site, and is to be multiplied by both coverages. The adsorbate's atoms vibrate harmonically on a rigid slab, with imaginary modes and those under 50 cm⁻¹ raised to that, which understates the entropy of what is loosely bound.", "°C": [200, 300, 400], "forward": {"rev-vdW-DF2_zero_point_change_to_the_top_eV": -0.2, "rev-vdW-DF2_prefactor_over_the_top_at_300_°C_per_s": "2.5e+12", "log10_rate_constant_per_s": {"rev-vdW-DF2": [-0.5, 1.8, 3.4], "r²SCAN+rVV10": [0.4, 2.5, 4.1], "optB88-vdW": [-1.6, 0.9, 2.7], "RPBE": [-2.3, 0.3, 2.2], "range": [2.7, 2.2, 1.9], "range_without_RPBE": [2.0, 1.6, 1.4]}}, "backward": {"rev-vdW-DF2_zero_point_change_to_the_top_eV": -0.04, "rev-vdW-DF2_prefactor_over_the_top_at_300_°C_per_s": "2.0e+13", "log10_rate_constant_per_s": {"rev-vdW-DF2": [5.8, 7.2, 8.2], "r²SCAN+rVV10": [4.8, 6.3, 7.4], "optB88-vdW": [5.6, 7.0, 8.0], "RPBE": [5.6, 7.0, 8.0], "range": [1.0, 0.9, 0.8], "range_without_RPBE": [1.0, 0.9, 0.8]}}, "from_the_gas": {"about": "Of an ideal gas that is trapped at every collision, and then either leaves or takes this step, on 15 sites a nm².", "collisions_per_site_and_s_at_10_Pa": [15000.0, 14000.0, 13000.0], "log10_chance_per_collision": {"rev-vdW-DF2": [-12.1, -10.4, -9.2], "r²SCAN+rVV10": [-8.8, -7.7, -6.8], "optB88-vdW": [-13.2, -11.3, -10.0], "RPBE": [-20.8, -17.6, -15.3], "range": [12.0, 9.9, 8.5], "range_without_RPBE": [4.4, 3.6, 3.2]}}}, "in_rev-vdW-DF2": {"apart": {"C2H4*": "C to 1 Cu (×2)", "CH2CH*": "C to 3 Cu; C to 1 Cu", "H*": "H to 3 Cu"}, "along_the_path": {"before": {"eV_against_the_top_on_the_structures_mesh": -1.47, "parting_C1–H2_Å": 1.09, "bonded": "C to 1 Cu (×2)"}, "top": {"eV_against_the_top_on_the_structures_mesh": 0.0, "parting_C1–H2_Å": 1.81, "bonded": "C to 2 Cu; H to 1 Cu; C to 1 Cu"}, "after": {"eV_against_the_top_on_the_structures_mesh": -0.68, "parting_C1–H2_Å": 2.92, "bonded": "C to 2 Cu; H to 3 Cu"}}, "at_the_top": {"bonds_to_the_slab_Å": {"C1–Cu(s)": [1.99, 2.14], "H2–Cu(s)": [1.54], "C4–Cu(s)": [2.27]}, "own_bonds_Å": {"C1–H3": 1.11, "C1–C4": 1.38, "C4–H5": 1.09, "C4–H6": 1.09}, "bader_charge_e": -0.36, "bader_charges_e": {"C1": -0.31, "H2": -0.07, "H3": 0.03, "C4": -0.1, "H5": 0.05, "H6": 0.04}, "work_function_eV": {"clean": 5.02, "with_it": 4.5}, "d_band_centre_of_the_bonded_atoms_when_clean_eV": -2.44, "largest_move_of_a_slab_atom_Å": 0.16, "wavenumbers_cm-1": "975i 82 143 175 242 331 412 551 836 911 931 1184 1277 1446 1653 2891 2997 3079", "structure_Å": "C1 0.00 0.00 1.62; H2 -1.17 1.38 1.44; H3 0.88 0.55 2.02; C4 -0.34 -1.15 2.30; H5 0.30 -1.53 3.11; H6 -1.33 -1.60 2.24; Cu(s) 0.27 -1.55 0.16; Cu(s) -1.02 0.70 0.06"}}, "notes": ["In RPBE the reactant lies above the free molecule at this structure, so that method's rates here mean little.", "No barrier was sought between the gas and its adsorbed state."], "run_times": ["a search for a fragment's poses with the learned potential PET-MAD (70 atoms): 147 s on 16 vCPUs (AMD EPYC).", "a search for a step's saddles with the learned potential PET-MAD (70 atoms): 648 s on 16 vCPUs (Intel Xeon).", "rev-vdW-DF2 search for a saddle and its ends in our DFT code, with the learned potential PET-MAD choosing the steps, 2 runs (70 atoms): 421 to 1,128 s each on 16 vCPUs (AMD EPYC).", "rev-vdW-DF2 relaxation of a slab in our DFT code (64 atoms): 33 s on 16 vCPUs (AMD EPYC).", "rev-vdW-DF2 single point on a slab in our DFT code, with a search for lower electronic states, 3 runs (64 to 70 atoms): 61 to 834 s each on 16 vCPUs (AMD EPYC, Intel Xeon).", "r²SCAN+rVV10 single point on a slab in our DFT code, with a search for lower electronic states, 2 runs (64 to 70 atoms): 156 to 477 s each on 16 vCPUs (AMD EPYC, Intel Xeon).", "optB88-vdW single point on a slab in our DFT code, with a search for lower electronic states, 2 runs (64 to 70 atoms): 51 to 68 s each on 16 vCPUs (AMD EPYC).", "RPBE single point on a slab in our DFT code, with a search for lower electronic states, 2 runs (64 to 70 atoms): 42 to 51 s each on 16 vCPUs (AMD EPYC).", "searches for saddles and their ends with a learned potential, and not DFT (70 atoms): 6 s on one shared H100.", "rev-vdW-DF2 force constants of an adsorbate by finite differences in our DFT code (70 atoms): 1,353 s on 16 vCPUs (Intel Xeon)."]}